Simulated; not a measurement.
{"formula": "Sr(H2S)(SH)2", "space_group": "Pmc2_1", "property": "spin–orbit splittings at the band edges", "method": {"name": "r²SCAN with spin–orbit coupling", "program": "dft", "known_error": "In our tests on 11 semiconductors with no atom heavier than tellurium, r²SCAN's split-off energies were typically 5% under the measured ones (in Carrier and Wei, arXiv:cond-mat/0403409), while its gaps are usually too narrow, and its spin splittings have had only one test against measurement (Sakano et al., arXiv:1205.3005)."}, "notes": ["The bands, and so the gap, were made self-consistent with spin–orbit coupling, with no atom moved.", "Coordinates of k are in the reciprocal axes of the conventional cell.", "The remaining notes are on the crystal's structure and ground state.", "The gap in r²SCAN+rVV10 is typically 20 to 30% too narrow, by our tests."], "structure": {"cell": {"a": 4.279, "b": 7.86, "c": 8.054}, "sites": [["Sr", "2a", 0, 0.126, 0], ["H", "2b", 0.5, 0.2094, 0.346], ["H", "2b", 0.5, 0.4674, 0.8557], ["H", "4c", 0.2274, 0.3735, 0.5926], ["S", "2a", 0, 0.2558, 0.6308], ["S", "2b", 0.5, 0.0525, 0.2794], ["S", "2b", 0.5, 0.3997, 0.0093]], "relaxed_in": "r²SCAN+rVV10", "starting_structure": "a guess, made by putting other elements into another crystal's structure, and relaxing or resizing it with learned potentials"}, "values": {"r²SCAN_gap_without_the_coupling_eV": 4.21, "r²SCAN_gap_with_the_coupling_eV": 4.2, "valence_top_at": "near k = (0.06, 0.46, 0.46)", "conduction_bottom_at": "zone-boundary point k = (0.5, 0, 0)", "valence_spin_splitting_meV": 49, "conduction_spin_splitting_meV": 0, "conduction_spin_splitting_coefficient_α_eV_Å": "under 0.05"}, "ground_state": {"method": "r²SCAN+rVV10", "program": "dft", "energy_above_hull_meV_per_atom": 0, "magnetic_order": "none"}, "notes_on_the_results": {"notes": ["Without the coupling, the valence edge at the zone-boundary point k = (0, 0.5, 0) has three levels within 108 meV. With it, the second pair of levels there lies 89 meV lower than the first, and the third 134 meV lower. The closest fit to one threefold level has a split-off energy of 57 meV. That doesn't count as a value, since without the coupling another level lies only 227 meV beyond them, and may be among those pairs.", "Without the coupling, the conduction edge isn't a threefold level that lies clear of the other bands, so it gets no split-off energy.", "Spins at the valence edge: the next level's spin isn't opposed to the edge's. The edge and the nearest level with an opposed spin lie 49 meV apart. The edge lies 0.103 Å⁻¹ from the zone-boundary point k = (0, 0.5, 0.5), where time reversal makes them meet, and 26 meV higher than the band there. At that point the level is fourfold, or nearly, so no one linear coefficient describes it.", "Spins at the conduction edge: the band's two branches lie within 1 meV of each other. Near the zone-boundary point k = (0.5, 0, 0) they have no splitting that is linear in k, or one with a coefficient under 0.05 eV Å. The fit gives about 0.010, which is too small to be resolved here."]}, "run_times": {"this_property": ["r²SCAN single point, 2 runs (16 atoms): 13 s (32 k-points) and 15 s (160 k-points) on 4 vCPUs.", "r²SCAN single point with band energies (16 atoms, 32 k-points, bands at 49 k-points): 5 s on 16 vCPUs (AMD EPYC).", "r²SCAN single point with band energies (16 atoms, 32 k-points, bands at 8 k-points): 10 s on 4 vCPUs (AMD EPYC).", "r²SCAN+SOC single point with band energies (16 atoms, 32 k-points, with a search for the band edges over many further k-points): 23 s on 16 vCPUs (AMD EPYC).", "Together these used 10 vCPU-minutes."]}}